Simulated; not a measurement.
{"formula": "CaNi2RuO6", "space_group": "R3", "property": "band gap", "method": {"name": "HSE06, without phonons or spin–orbit coupling", "program": "dft", "known_error": "In our tests on 44 magnetic insulators of 3d metals, HSE06 missed the measured gap, mostly an edge of absorption, by 0.7 eV on average, and was usually too wide."}, "notes": ["Whether the gap is direct is judged in the zone of the magnetic cell, which is twice as large as the crystal's primitive cell and folds its bands.", "An atomic sphere holds only a third to three quarters of a 4d or 5d ion's spin.", "The remaining notes are on the crystal's structure and ground state.", "r²SCAN+U can choose the wrong magnetic order, or give one to a crystal that really has none."], "caution": "Some of these results are doubtful; see the notes after them.", "values": {"band_gap_eV": 1.82, "gap_type": "indirect", "least_direct_gap_eV": 1.88, "sizes_of_the_largest_moments_within_atomic_spheres_μB": {"Ni": 1.65, "Ru": 1.6, "O": 0.26}}, "structure": {"cell": {"a": 5.164, "c": 14.145}, "sites": [["Ca", "3a", 0, 0, 0], ["Ni", "3a", 0, 0, 0.2073], ["Ni", "3a", 0, 0, 0.7217], ["Ru", "3a", 0, 0, 0.5218], ["O", "9b", 0.0046, 0.3258, 0.124], ["O", "9b", 0.0808, 0.7261, 0.2784]], "relaxed_in": "r²SCAN+U (U = 2.4 eV on Ni)", "starting_structure": "a calculated one from the Alexandria database"}, "ground_state": {"method": "r²SCAN+U", "program": "dft", "energy_above_hull_meV_per_atom": 77, "band_gap_eV": 0.53, "magnetic_order": "antiferromagnetic", "kind_of_order_is_decided_in_this_method": false}, "notes_on_the_results": {"notes": ["HSE06 can hold up moments and open a false gap in a compound of a 4d or 5d metal that is really a metal, as many ruthenates and molybdates are.", "The remaining notes are on the crystal's structure and ground state.", "The magnetic order is in doubt, since the runs that ranked the orders may have filled the orbitals differently.", "In its magnetic order, a distortion strains the crystal by up to 1.7% and shifts atoms by up to 0.08 Å, which is averaged out in the structure that is given.", "The ground state leaves out spin–orbit coupling, which is strong on Ru, and can change or remove the moments, and with them the order and any gap."]}, "run_times": {"this_property": ["HSE06 single point with band energies (20 atoms, 32 k-points, bands at 5 k-points, spin-polarised): 2.0 min on 16 vCPUs (AMD EPYC)."]}}